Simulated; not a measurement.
{"formula": "ZrW2O8", "space_group": "P2_13", "property": "the band gap in LAK, TASK, mTASK or HLE17, semilocal stand-ins for a hybrid", "method": {"name": "a meta-GGA made for gaps, starting from the crystal as relaxed in r²SCAN", "program": "VASP 6.6.1", "settings": {"functional": "HLE17"}, "run_in": "HLE17", "in_general": "Each meta-GGA is self-consistent on the ground state's structure and magnetic order, without spin–orbit coupling. Against measured gaps, our mean signed errors for s–p semiconductors and for insulators over 4.5 eV were: TASK +0.1 and −0.5 eV, mTASK +0.4 and +0.5, LAK −0.2 and −2.4, HLE17 −0.3 and −1.7, and r²SCAN −0.6 and −2.5. All were low for oxides with empty d shells, and TASK averaged −0.7 in oxides and fluorides. VASP gives the levels, and our own scripts find the band edges. Any check in GPAW calls Libxc through a wrapper of our own for LAK and HLE17, and makes some of its PAW files afresh.", "caveats": ["HLE17's authors scaled its exchange and correlation empirically, partly to match semiconductors' measured band gaps, and this crystal may have been among those used."]}, "values": {"band_gap_in_HLE17_in_eV": 3.87, "excess_of_the_least_direct_gap_over_the_band_gap_in_HLE17_in_eV": 0.06}, "structure": {"cell": {"a": 9.21}, "sites": [["Zr", "4a", 0.2516, 0.2516, 0.2516], ["W", "4a", 0.5914, 0.5914, 0.5914], ["W", "4a", 0.8497, 0.8497, 0.8497], ["O", "4a", 0.484, 0.484, 0.484], ["O", "4a", 0.7409, 0.7409, 0.7409], ["O", "12b", 0.036, 0.8064, 0.8166], ["O", "12b", 0.0442, 0.3036, 0.188]], "relaxed_in": "r²SCAN", "starting_structure": "a measured one from the Crystallography Open Database"}, "notes_on_the_results": {"notes": ["Band gap in HLE17, by VASP, on the structure that r²SCAN gave: 3.87 eV, indirect, from R to a point near k = (0.43, 0, 0). The least direct gap is 3.93 eV, at a point near k = (0.43, 0, 0). Here k is in the reciprocal axes of the conventional cell.", "Band gap in r²SCAN itself, by our DFT code in the ground state: 4.16 eV, indirect, from R to a point near k = (0.43, 0, 0)."]}, "run_times": {"this_calculation": ["VASP, HLE17 ground state and band-edge search (44 atoms, 3×3×3 k-mesh): 38 min on 16 vCPUs (AMD EPYC)."]}}